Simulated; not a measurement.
{"reaction": "Bi(vinyl)Cl2 → BiCl2 + vinyl", "what": "Loss of vinyl from dichloro(vinyl)bismuth as a radical, in the gas", "ligands": {"vinyl": "vinyl"}, "about": "Each species is calculated as one uncharged molecule in vacuum, in its lowest form found, whatever its form in a real solid, liquid or vapour. Molecules are chosen to fill series, and some have never been made.", "series": ["Loss of vinyl from M(vinyl)Cl2 as a radical, in the gas", "Loss of X from BiCl2X as a radical, in the gas", "Loss of vinyl from Bi(vinyl)Z2 as a radical, in the gas"], "method": {"program": "The DFT code, in Gaussian basis sets, with all electrons and scalar relativity (X2C).", "structures": "Shapes, conformers and spins were searched with the learned potential OrbMol-v2. The lowest few of each spin were then relaxed in PBE0-D3(BJ), which also gave the harmonic vibrations. That used x2c-TZVPPall on C and H, and the energies' basis on other atoms.", "energies": "Single points on those structures, each with a search for lower electronic states, in x2c-TZVPPall (quadruple zeta from K on) with added diffuse functions, and with no counterpoise correction. Open shells are unrestricted, and so is a singlet where that lowers it. Each species has the spin that is lowest in ωB97M-V, which is the main method. ωB97M(2) is a double hybrid.", "CCSD(T)": "On restricted Hartree–Fock orbitals, in x2c-TZVPPall, plus MP2's change on going to x2c-QZVPPall with added diffuse functions. Hf to Hg instead have cc-pwCVTZ-PP and cc-pwCVQZ-PP, with core potentials. The valence is correlated, with any shells just under it, and the rest is frozen. It isn't extrapolated to a complete basis.", "thermal_terms": "An ideal gas at 1 bar, of rigid rotors with PBE0-D3(BJ)'s unscaled harmonic vibrations. The entropy of modes under about 100 cm⁻¹ is damped by Grimme's formula. Only one conformer counts, so entropies and free energies of floppy molecules are rough. All the methods share these terms, and the spin–orbit shift.", "charges_and_bond_orders": "Intrinsic charges and spin populations come from the DFT code's own form of intrinsic atomic orbitals, and bond orders are Wiberg–Mayer indices in similar orbitals.", "spin_orbit_coupling": "Its shift is that of self-consistent two-component PBE0, in a triple-zeta basis with spin–orbit core potentials on heavy atoms. A light degenerate radical has its first-order lowering instead, and a free F, Cl or Br atom has its hydride's shift plus that lowering (an atom's from the DFT code's built-in PBE atom)."}, "check_against_measurements": "This reaction counts as unchecked, as the check had too few cases like it. On 36 measured main-group bond enthalpies (nearly all to H, halogens or alkyls, and none of them to Ga or In), ωB97M-V is off by a mean of 10 kJ/mol (3.1%), and passes the marks that were set beforehand.", "check_of_the_search": "Of 139 random reactions that were searched again, with 2.5 times the effort and other random starts, 0 of 263 species and 2 of 32 saddles came out over 4 kJ/mol lower. The largest fall in a barrier was 41 kJ/mol (13%). The reaction enthalpies moved by a mean of 0.1 kJ/mol (0.04%). That leaves out 1 whose repeat hadn't ended.", "products_less_reactants": {"enthalpy_at_298_K_kJ_per_mol": {"ωB97M-V": 232.6, "PBE0-D3(BJ)": 230.4, "r²SCAN-D4": 216.0, "ωB97M(2)": 241.4, "CCSD(T)": 238.2}, "agreement": "The 5 values agree on its sign. They span 25 kJ/mol, or 11% of ωB97M-V's.", "its_parts_kJ_per_mol": {"ωB97M-V electronic energy": 259.0, "spin–orbit shift": -14.8, "PBE0-D3(BJ) zero-point energy": -13.6, "heating to 298 K": 2.0}, "PBE0-D3(BJ)_entropy_at_298_K_J_per_mol_K": 167, "ωB97M-V_Gibbs_energy_at_1_bar_kJ_per_mol": {"298 K": 183, "500 K": 148, "700 K": 113}, "D3(BJ)_dispersion's_part_of_PBE0's_value_kJ_per_mol": 11.1}, "the_broken_bond_in_PBE0-D3(BJ)": {"ligand": "vinyl", "distances_Å": {"Bi–C": 2.219}, "bond_order": 0.91, "relaxed_force_constant_N_per_m": 194, "ligand's_intrinsic_charge_e": -0.21, "ligand's_Bader_charge_e": -0.29, "electronic_energy_to_part_the_unrelaxed_fragments_kJ_per_mol": 270, "their_relaxation_afterwards_kJ_per_mol": {"the rest": 0, "the ligand": -13}}, "ceilings_on_the_rate": {"method": "A rough ceiling, as no path was searched: the equilibrium constant, times the rate at which the two products would rejoin if every collision of hard spheres 5 Å across did so, and at most kT/h. A barrier to rejoining, a change of spin or the need to line up makes the real rate lower, perhaps by powers of ten. It's the forward rate alone, in the high-pressure limit, so a small molecule at a reactor's pressure can be far slower, and a surface far faster. The rates aren't checked against measurements, and an error of 10 kJ/mol changes one 8-fold at 300 °C. The methods share their entropies, whose error can be tenfold too, and isn't in the spread.", "200 °C": {"log10_of_the_rate_per_s": {"ωB97M-V": -6.9, "PBE0-D3(BJ)": -6.7, "r²SCAN-D4": -5.1, "ωB97M(2)": -7.9, "CCSD(T)": -7.6}, "spread_across_methods_in_powers_of_ten": 2.8, "in_ωB97M-V": {"set_by": "the products' parting", "ΔH_kJ_per_mol": 231, "log10_of_the_prefactor_of_exp(−ΔH/RT)_per_s": 18.6}}, "300 °C": {"log10_of_the_rate_per_s": {"ωB97M-V": -2.5, "PBE0-D3(BJ)": -2.3, "r²SCAN-D4": -1.0, "ωB97M(2)": -3.3, "CCSD(T)": -3.0}, "spread_across_methods_in_powers_of_ten": 2.3, "in_ωB97M-V": {"set_by": "the products' parting", "ΔH_kJ_per_mol": 230, "log10_of_the_prefactor_of_exp(−ΔH/RT)_per_s": 18.5}}, "400 °C": {"log10_of_the_rate_per_s": {"ωB97M-V": 0.7, "PBE0-D3(BJ)": 0.8, "r²SCAN-D4": 2.0, "ωB97M(2)": 0.0, "CCSD(T)": 0.2}, "spread_across_methods_in_powers_of_ten": 2.0, "in_ωB97M-V": {"set_by": "the products' parting", "ΔH_kJ_per_mol": 229, "log10_of_the_prefactor_of_exp(−ΔH/RT)_per_s": 18.4}}}, "species": [{"species": "Bi(vinyl)Cl2", "name": "dichloro(vinyl)bismuth", "formula": "C2H3BiCl2", "spin": "singlet", "starts_relaxed": {"by the learned potential": 32, "by DFT, until clearly higher": 4}, "in_PBE0-D3(BJ)": {"bonds_to_the_centre": [{"ligand": "vinyl", "count": 1, "distances_Å": {"Bi–C": 2.219}, "bond_order": 0.91, "relaxed_force_constant_N_per_m": 194, "ligand's_intrinsic_charge_e": -0.21}, {"ligand": "Cl", "count": 2, "distances_Å": {"Bi–Cl": 2.44}, "bond_order": 0.83, "relaxed_force_constant_N_per_m": 189, "ligand's_intrinsic_charge_e": -0.4}], "angles_degrees": {"C–Bi–Cl": [94, 95], "Cl–Bi–Cl": [100]}, "centre's_charge_e": {"intrinsic": 1.02, "Bader": 1.38}, "dipole_moment_D": 3.8, "highest_filled_level_eV": -7.8, "orbital_gap_eV": 5.67, "zero_point_energy_kJ_per_mol": 114.5, "entropy_at_298_K_J_per_mol_K": 385, "strongest_harmonic_infrared_bands_[cm⁻¹,km/mol]": [[320, 68], [335, 28], [494, 24], [1018, 39], [1251, 22]], "atoms_Å": "Bi 0.000 0.000 0.000; C 1.641 -2.445 1.113; C 0.544 -1.725 1.286; H 2.369 -2.210 0.343; H 1.867 -3.294 1.754; H -0.166 -1.960 2.075; Cl 2.219 0.221 -0.991; Cl 0.186 1.620 1.821"}}, {"species": "BiCl2", "name": "bismuth dichloride", "formula": "BiCl2", "spin": "doublet", "⟨S²⟩_in_ωB97M-V": 0.753, "starts_relaxed": {"by the learned potential": 8, "by DFT, until clearly higher": 3}, "in_PBE0-D3(BJ)": {"bonds_to_the_centre": [{"ligand": "Cl", "count": 2, "distances_Å": {"Bi–Cl": 2.427}, "bond_order": 0.91, "relaxed_force_constant_N_per_m": 201, "ligand's_intrinsic_charge_e": -0.38}], "angles_degrees": {"Cl–Bi–Cl": [99]}, "centre's_charge_e": {"intrinsic": 0.76, "Bader": 1.06}, "centre's_intrinsic_spin_population": 0.92, "dipole_moment_D": 3.56, "highest_filled_level_eV": -6.25, "orbital_gap_eV": 2.89, "zero_point_energy_kJ_per_mol": 4.7, "entropy_at_298_K_J_per_mol_K": 319, "strongest_harmonic_infrared_bands_[cm⁻¹,km/mol]": [[106, 2], [327, 71], [347, 27]], "atoms_Å": "Bi 0.000 0.000 0.000; Cl 1.203 -1.969 0.754; Cl -2.207 -0.580 0.827"}}, {"species": "vinyl", "name": "vinyl radical", "formula": "C2H3", "smiles": "[CH]=C", "spin": "doublet", "⟨S²⟩_in_ωB97M-V": 0.762}], "run_times": ["search over shapes, conformers and spins, with the learned potential OrbMol-v2, 3 runs (3 to 8 atoms): 9 to 51 s each on 4 vCPUs (AMD EPYC).", "PBE0-D3(BJ) relaxations and vibrations, in the DFT code, 3 runs (3 to 8 atoms): 19 to 593 s each on 4 vCPUs (AMD EPYC).", "single points in four functionals, with PBE0's charges and bond orders, in the DFT code, 3 runs (3 to 8 atoms): 16 to 154 s each on 4 vCPUs (AMD EPYC).", "PBE0 single points without and with spin–orbit coupling, in the DFT code, 3 runs (3 to 8 atoms): 5 to 20 s each on 4 vCPUs (AMD EPYC).", "CCSD(T) in a triple-zeta basis, and MP2 in a quadruple-zeta one, in the DFT code (8 atoms): 27 s on 16 vCPUs (AMD EPYC).", "CCSD(T) in a triple-zeta basis, and MP2 in a quadruple-zeta one, in the DFT code (3 atoms): 29 s on 8 vCPUs (AMD EPYC).", "CCSD(T) in a triple-zeta basis, and MP2 in a quadruple-zeta one, in the DFT code (5 atoms): 8 s on 4 vCPUs (AMD EPYC).", "PBE0-D3(BJ) single points of the two unrelaxed fragments, in the DFT code (3 atoms): 9 s on 4 vCPUs (AMD EPYC)."]}